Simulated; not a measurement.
{"formula": "Sr2PtHfO6", "space_group": "P2_1/c", "property": "surface energy and band edges", "of": {"face": "(1 0 -1)", "termination": "2 O, with O at 0.95 Å beneath it as cut"}, "method": {"name": "r²SCAN on a slab, with HSE06 for the band edges that are marked so", "program": "dft", "known_error": "In our tests on ten faces, ionisation energies were on average 0.4 eV off in HSE06 and 0.8 in r²SCAN, and up to 1.1 and 1.7 too low (MgO), and seven faces' affinities 0.3 and 0.4 eV off on average, and up to 0.9 and 1.2; the surface energy is untested."}, "notes": ["The band edges are the crystal's own, and leave out the face's states in the gap.", "The cut breaks 17.6 Sr–O (2.55 to 3.16 Å), 4.4 Hf–O (2.06 Å) and 4.4 Pt–O (2.01 Å) bonds per nm², besides 8.8 Sr–O (3.22 to 3.23 Å) contacts, for the two new faces together.", "The slab is bare and stoichiometric. A learned potential (PET-OMat) chose its cut and starting positions, from which r²SCAN relaxed it, with its middle held. A reconstruction may have been missed.", "The values leave out spin–orbit coupling.", "The remaining notes are on the crystal's structure and ground state.", "In our tests on compounds of Rh, Ir, Pd, Pt or Au with oxygen or a halogen, the gap in r²SCAN was typically 30 to 50% narrower than HSE06's, which may itself be too wide."], "values": {"surface_energy_J_per_m2": 1.69, "ionisation_energy_eV": 5.41, "electron_affinity_eV": 3.2, "ionisation_energy_hse06_eV": 6.21, "electron_affinity_hse06_eV": 2.68, "gap_at_face_eV": 0.76, "filled_surface_states_above_valence_top_eV": 0.21, "empty_surface_states_below_conduction_bottom_eV": 1.24, "tensile_surface_stress_averaged_over_directions_N_per_m": 0.6, "outer_atoms_move_out_from_slab_middle_A": {"O": {"least": -0.33, "greatest": -0.2}}}, "structure": {"cell": {"a": 5.694, "b": 5.668, "c": 9.832, "beta": 125.3}, "sites": [["Sr", "4e", 0.2453, 0.0197, 0.749], ["Pt", "2a", 0, 0, 0], ["Hf", "2d", 0.5, 0, 0.5], ["O", "4e", 0.1914, 0.2265, 0.4705], ["O", "4e", 0.2428, 0.7209, 0.4697], ["O", "4e", 0.3043, 0.007, 0.2471]], "relaxed_in": "r²SCAN", "starting_structure": "a guess, made by putting other elements into another crystal's structure, and relaxing or resizing it with learned potentials", "slab": {"atoms": 60, "thickness_A": 17.1, "surface_cell": {"a": 5.67, "b": 8.02, "gamma": 90.0}}}, "ground_state": {"method": "r²SCAN", "program": "dft", "energy_above_hull_meV_per_atom": 0, "magnetic_order": "none"}, "run_times": {"this_property": ["The learned potential PET-OMat, first guess at the structure, which DFT may not use (20 atoms): 11 s on 4 vCPUs (AMD EPYC).", "The learned potential PET-OMat, screening and relaxations of candidate slabs, 3 runs (at most 128 atoms): from 83 s (1 face) to 12 min (14 faces) on 16 vCPUs, summing to 15 min.", "r²SCAN single point, 13 runs: from 9 s (40 atoms, 9 k-points, cell with vacuum) to 2.3 min (60 atoms, 100 k-points, cell with vacuum) on 16 vCPUs, summing to 11 min.", "r²SCAN single point, 3 runs: from 27 s (20 atoms, 48 k-points) to 78 s (40 atoms, 6 k-points, cell with vacuum) on 4 vCPUs (Intel Xeon), summing to 3.0 min.", "r²SCAN relaxation in a fixed cell, 6 runs (cell with vacuum): from 17 s (40 atoms, 9 k-points, 6 steps) to 2.2 min (60 atoms, 16 k-points, 8 steps) on 16 vCPUs, summing to 6.1 min.", "r²SCAN single point with band energies, 3 runs (60 atoms, cell with vacuum): from 82 s (25 k-points, bands at 38 k-points) to 6.8 min (20 k-points, bands at 29 k-points) on 16 vCPUs, summing to 10 min.", "r²SCAN single point with band energies, 2 runs (20 atoms, bands at 1 k-point): 22 s (36 k-points) and 24 s (32 k-points) on 4 vCPUs (Intel Xeon).", "HSE06 single point with band energies (20 atoms, 32 k-points, bands at 2 k-points): 29 s on 16 vCPUs (AMD EPYC).", "HSE06 single point, 3 runs (40 atoms, cell with vacuum): from 74 s to 1.9 min (both of those: 6 k-points) on 16 vCPUs (Intel Xeon), summing to 4.7 min.", "Together these used 13 vCPU-hours.", "These runs were for 3 cuts of its faces together."]}}